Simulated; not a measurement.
{"formula": "Sr2ZnWO6", "space_group": "P2_1/c", "property": "point defect", "of": {"defect": "Al on Zn's site"}, "method": {"name": "r²SCAN supercell at one k-point, searched from several starting structures in PBEsol, relaxed in VASP, given its energies by single points in our DFT code, corrected for its size, and set against HSE06's band edges", "program": "VASP 6.6.1 for the supercells' structures, with our DFT code for their energies, our DFT code for the band edges and the permittivity, and pydefect 0.10.1 for the correction", "known_error": "Twenty donors' levels were 0.15 eV from measured ones on average, but the seven deeper than 0.1 eV were 0.4 off and the worst 1.4; formation energies were 0.5 eV off for Schottky and Frenkel pairs, nearly all in halides, and a like calculation of neutral oxygen vacancies was 0.8 eV off. All those tests but the oxygen vacancies' had VASP's energies for the supercells, and not our DFT code's. The cells weren't relaxed again in our DFT code, which would usually change the energies only slightly. A capture's relaxation and emission peak are more sensitive to that."}, "notes": ["Charges from +1 to −3 were calculated, in a supercell of 80 atoms whose images lie 11.2 Å apart. There, at one mean-value k-point, away from Γ, VASP relaxed 19 defect structures with PBEsol, and then, with r²SCAN, the best at each charge that the defect held. A relaxation stops, often at its first step in the second functional, once it is predicted to gain under 4 meV more in the first or 8 meV in the second, and that gain is counted. One that runs out of steps may have up to 50 meV left. The size correction (after Kumagai and Oba) uses a static permittivity of 25 to 32 by axis.", "Only the nearest neighbours are listed, so longer bonds may be left out. In such a compound of W, HSE06's gap may be too wide as well as too narrow, and the levels' depths err with it. The edges' error also passes into the formation energies of charged states, and of those with a shallow or localised carrier.", "The remaining notes are on the crystal's structure and ground state.", "In a wide-gap oxide of Ti, V, Nb, Ta, Mo or W, the gap in r²SCAN is typically 0 to 15% below the measured edge of absorption, by our tests.", "With spin–orbit coupling a gap in r²SCAN is usually too narrow, so it needn't be nearer the real one than the gap without."], "caution": "Some of these results are doubtful; see the notes after them.", "structure": {"cell": {"a": 5.627, "b": 5.607, "c": 9.713, "beta": 125.35}, "sites": [["Sr", "4e", 0.2524, 0.017, 0.7495], ["Zn", "2a", 0, 0, 0], ["W", "2d", 0.5, 0, 0.5], ["O", "4e", 0.2077, 0.0063, 0.2609], ["O", "4e", 0.2666, 0.7173, 0.0273], ["O", "4e", 0.3125, 0.2373, 0.0279]], "relaxed_in": "r²SCAN", "starting_structure": "a measured one from the Crystallography Open Database"}, "values": {"host_band_gap_eV": 4.58, "stable_charges": [1, 0], "further_charges_may_be_stable": true, "transition_levels": [{"charges": "+1/0", "above_valence_band_eV": 3.76, "below_conduction_band_eV": 0.82, "kind": "electron localised at the defect"}], "formation_energy_with_fermi_level_at_valence_band_top_eV": {"+1": -3.13, "0": 0.63}, "formation_energy_with_fermi_level_in_mid_gap_eV": -0.84, "growth_for_these_energies": {"favours_the_defect": "most", "chemical_potentials_from_elements_at_0_K_eV": {"Al": -3.5, "Zn": 0.0}, "in_equilibrium_with": ["elemental Zn", "solid Sr₂WO₅ from our own calculations", "solid ZnAl₂O₄ from the Materials Project"]}, "unpaired_electrons": {"+1": 0, "0": 1}, "capture_of_a_carrier": {"charge_before": 0, "captures": "hole", "zero_phonon_line_eV": 3.76, "relaxation_energy_eV": 0.89, "mean_phonon_energy_meV": 79, "huang_rhys_factor": 11.3, "classical_barrier_to_nonradiative_capture_eV": 2.3, "emission_peak_if_radiative_eV": 2.87, "emission_width_at_300_K_eV": 0.66}}, "ground_state": {"method": "r²SCAN", "program": "our DFT code", "energy_above_hull_meV_per_atom": 0, "magnetic_order": "none"}, "notes_on_the_results": {"notes": ["The perfect crystal gains by a distortion that a defect or a carrier set off in another calculation, so it is probably unstable at 0 K, and these numbers are for the undistorted form.", "Aligned by the mean electrostatic potential, HSE06's valence-band top lies 0.88 eV below r²SCAN's, and its conduction-band bottom 0.37 eV above r²SCAN's, whose gap is 3.32 eV with the supercell's settings. These values leave out spin–orbit coupling, which narrows the ground state's gap by 0.10 eV. Unless it is said below, a deep level stays put while those edges move, so its depth changes by that edge's shift.", "The formation energies and levels are from single points in our DFT code with r²SCAN, at the same k-point, on the structures that VASP relaxed: the perfect cell's and the defect's at charges of +1, 0, −1, −2 and −3, and also as the trapped electron distorts it. The elements' energies are our DFT code's too, as the chemical potentials are. The structures, the spins, the orbitals that decide which states count and the relaxation that follows a capture are VASP's. So are r²SCAN's own gap and band edges above, and the energy by which the perfect crystal traps a carrier, which therefore compares only roughly with the energies here.", "At the level (+1/0) the electron is localised on a single W (one with 6 O neighbours). Its energy is taken from the orbital that it fills, in the distorted cell with that orbital empty, since r²SCAN would spread it out, and moves with the conduction-band bottom from r²SCAN to HSE06. It isn't known whether the defect can turn negative, since no starting structure put a second electron into the first one's distortion.", "At a charge of +1, it has 6 O at 1.96 Å, where Zn had 6 O at 2.09 Å. At a charge of 0 the defect has the localised electron. 70% of its orbital is on one W, with 13% in all on two O nearby. The W's 6 bonds to O, of 1.91 to 2.00 Å, lengthen by between 0.00 and 0.07 Å.", "At a charge of 0 the defect can capture a hole from the valence-band top, which frees 3.76 eV. The atoms then move, by 2.1 amu^½ Å in mass-weighted distance, and give 0.89 eV to phonons, so the emission peaks at 2.87 eV. Of that relaxation, 0.36 eV is the correction for the cell's size, mostly for the ions' polarisation beyond it. The motion and its forces are only those within the cell. By the forces that set off that motion, the phonons' mean energy is 79 meV, and so the Huang–Rhys factor is 11. That makes the band 0.63 eV wide at half its height in the cold, and 0.66 eV at 300 K. The two states' parabolas cross 2.3 eV up, which is the classical barrier to capture without light. Any error in HSE06's gap passes into these energies. Stiff modes rule the phonons' mean energy, so the Huang–Rhys factor is a lower bound. The hole is taken from its band's edge, though by this method it first traps itself in this crystal, by 0.48 eV, which would lower the zero-phonon line by as much. In our tests in GaN, this method's emission peaks were 0.15 to 0.9 eV too low.", "At a charge of −1 the extra electrons spread widely from each of the search's usual starting structures that settled in PBEsol, whose conduction band lies too low. So four distorted starting structures were relaxed again at a k-point where that band lies 0.08 eV higher. None gave a settled structure with those electrons localised in the gap. A DX centre isn't ruled out.", "By this method an electron also traps itself in the perfect crystal, by 0.57 eV, so no more than the rest of its depth binds it to the defect.", "O₂ is taken as no richer than at 1000 K and 1 bar, and all else is at 0 K. With the Fermi level less than 3.13 eV above the valence-band top its energy is below zero, so it would form until it had pushed the Fermi level back."]}, "run_times": {"this_property": ["Our DFT code, r²SCAN single point, 8 runs: from 8 s (20 atoms, 36 k-points) to 72 s (80 atoms, 1 k-point, spin-polarised, charged cell) on 4 vCPUs, summing to 5.9 min.", "Our DFT code, HSE06 single point with band energies (20 atoms, 24 k-points, bands at 6 k-points): 1.9 min on 16 vCPUs (AMD EPYC).", "Our DFT code, r²SCAN single point with band energies (20 atoms, 80 k-points, bands at 4 k-points): 14 s on 4 vCPUs (AMD EPYC).", "Our DFT code, r²SCAN DFPT Γ-point phonons, permittivity and Born charges with their ground state (20 atoms, 36 k-points, further k-points of its own for the field's response): 29 s on 16 vCPUs (AMD EPYC).", "pydefect, finite-size charge corrections, 27 runs: 2 to 4 s each on 4 vCPUs, summing to 59 s.", "Our DFT code, r²SCAN single point with band energies (20 atoms, 80 k-points, bands at 14 k-points): 41 s on 4 vCPUs (Intel Xeon).", "Its runs, timed or not, include those on the perfect crystal, and any on an element, but not those behind its hull of competing phases."]}}